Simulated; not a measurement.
{"formula": "RhP2", "space_group": "P2_1/c", "property": "point defect", "of": {"defect": "Ge on P's site", "site": ["P", "4e", 0.3398, 0.6198, 0.1335]}, "method": {"name": "HSE06 supercell at one k-point, with the atoms held where r²SCAN left them after a search in PBEsol, and corrected for its size", "program": "VASP 6.6.1, with our DFT code for the band gap and the permittivities, and pydefect 0.10.1 for the correction", "known_error": "Only two deep acceptors' levels were checked, which were 0.06 and 0.13 eV deeper than measured."}, "notes": ["This method can miss carriers that trap themselves on low-spin Co in its oxides, so it may miss one on Rh here, and a shallow level may in truth be deep.", "Only the nearest neighbours are listed, so longer bonds may be left out.", "A shallow level's depth isn't the hybrid's own, since the model takes its mass and permittivity from the study in r²SCAN."], "caution": "Some of these results are doubtful; see the notes after them.", "values": {"host_band_gap_eV": 0.82, "stable_charges": [0, -1], "transition_levels": [{"charges": "0/-1", "above_valence_band_eV": 0.0, "below_conduction_band_eV": 0.82, "kind": "shallow acceptor"}]}, "structure": {"cell": {"a": 5.766, "b": 5.81, "c": 5.858, "beta": 112.47}, "sites": [["Rh", "4e", 0.2278, 0.0016, 0.2105], ["P", "4e", 0.1656, 0.1226, 0.813], ["P", "4e", 0.3398, 0.6198, 0.1335]], "relaxed_in": "r²SCAN", "starting_structure": "a calculated one from the Materials Project"}, "ground_state": {"method": "r²SCAN", "program": "our DFT code", "energy_above_hull_meV_per_atom": 0, "magnetic_order": "none"}, "notes_on_the_results": {"notes": ["Charges from +1 to −1 were calculated, in a supercell of 72 atoms whose images lie 10.9 Å apart. There, at one mean-value k-point, away from Γ, VASP relaxed seven defect structures with PBEsol, and then, with r²SCAN, the best at each charge that the defect held. A relaxation stops, often at its first step in the second functional, once it is predicted to gain under 4 meV more in the first or 8 meV in the second, and that gain is counted. One that runs out of steps may have up to 50 meV left. The size correction (after Kumagai and Oba) uses a static permittivity of 24 to 27 by axis. Of two sites it is on the one that is lowest at a charge of −1, by 0.07 eV in PBEsol. Its other charges were started only there, and on another site its levels may differ.", "VASP then ran HSE06 on two of the defect's structures and on the perfect cell, with the atoms held. Those are the states that were stable in r²SCAN or might become so, and the hybrid hasn't tested any other charge. The valence-band top is the perfect cell's highest level, moved by r²SCAN's step from its k-point to the true top, and the gap of 0.8 eV is HSE06's by our DFT code.", "As the Fermi level rises through the gap, the defect's charge goes from 0 to −1. (0/−1) is shallow: no deeper state of its hole was found, and a hydrogen-like model with a calculated band mass of 0.39 free-electron masses binds it by under 0.01 eV. No positive state was found to be stable in the gap.", "Counting from the valence-band top, the study from r²SCAN's energies, in the same gap, has (0/−1) shallow, under 0.01 eV from the valence-band top by a hydrogen-like model.", "At a charge of −1, it has 1 P at 2.32 Å and 3 Rh at 2.44 to 2.50 Å, where P had 1 P at 2.22 Å and 3 Rh at 2.41 Å.", "In HSE06 some of the charge is in a band at a charge of 0, so that state is left out.", "These further numbers aren't settled. A state at a charge of 0 isn't counted, since some of the charge is in a band. If it is counted, then by HSE06's own states, at 0 and −1, (0/−1) lies 0.13 eV above the valence-band top. The energy of so spread a hole depends on the cell. At its one k-point, the perfect crystal's highest filled level lies 0.17 eV below the valence-band top, and the hole gains up to 0.12 eV by exchange with itself.", "The remaining notes are on the crystal's structure and ground state.", "In r²SCAN, a gap as narrow as this crystal's is often half the real one, or less."]}, "run_times": {"this_property": ["Our DFT code, r²SCAN single point (12 atoms, 48 k-points): 8 s on 4 vCPUs (AMD EPYC).", "Our DFT code, HSE06 single point with band energies (12 atoms, 90 k-points, bands at 7 k-points): 2.0 min on 16 vCPUs (AMD EPYC).", "Our DFT code, r²SCAN single point with band energies (12 atoms, 5×5×5 k-mesh, bands at 4 k-points): 10 s on 4 vCPUs (AMD EPYC).", "Our DFT code, r²SCAN DFPT Γ-point phonons, permittivity and Born charges with their ground state (12 atoms, 128 k-points, 520-point k-mesh for the density and further k-points of its own for the field's response): 2.2 min on 16 vCPUs (AMD EPYC).", "pydefect, finite-size charge corrections, 7 runs: 2 to 4 s each on 4 vCPUs (AMD EPYC), summing to 21 s.", "Its runs, timed or not, include those on the perfect crystal, and the semilocal search for the defect's structures."]}}